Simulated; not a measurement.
{"formula": "NaCoAsCl6", "space_group": "P312", "property": "band gap", "method": {"name": "HSE06, without phonons or spin–orbit coupling", "program": "dft", "known_error": "In our tests on 44 magnetic insulators of 3d metals, HSE06 missed the measured gap, mostly an edge of absorption, by 0.7 eV on average, and was usually too wide."}, "notes": ["Whether the gap is direct is judged in the zone of the magnetic cell, which is twice as large as the crystal's primitive cell and folds its bands.", "Excitations within a partly filled d shell can absorb light far below this gap.", "The remaining notes are on the crystal's structure and ground state.", "r²SCAN+U can choose the wrong magnetic order, or give one to a crystal that really has none."], "caution": "The crystal's structure or ground state is in some doubt; see the notes after the results.", "values": {"band_gap_eV": 3.7, "gap_type": "direct", "least_direct_gap_eV": 3.7, "sizes_of_the_largest_moments_within_atomic_spheres_μB": {"Co": 2.69}}, "structure": {"cell": {"a": 6.379, "c": 6.124}, "sites": [["Na", "1a", 0, 0, 0], ["Co", "1d", "1/3", "2/3", 0.5], ["As", "1f", "2/3", "1/3", 0.5], ["Cl", "6l", 0.0058, 0.3608, 0.7278]], "relaxed_in": "r²SCAN+U (U = 2.3 eV on Co)", "starting_structure": "a calculated one from the Alexandria database"}, "ground_state": {"method": "r²SCAN+U", "program": "dft", "energy_above_hull_meV_per_atom": 59, "band_gap_eV": 2.81, "magnetic_order": "antiferromagnetic", "kind_of_order_is_decided_in_this_method": false}, "notes_on_the_results": {"notes": ["The remaining notes are on the crystal's structure and ground state.", "The magnetic order is undecided, since the lowest states are too close to rank with confidence.", "The gap depends on the order: in r²SCAN+U and on the same k-points, another state, with a net moment of 3.0 μB per formula unit, has a gap that is 0.07 eV narrower."]}, "run_times": {"this_property": ["HSE06 single point with band energies (18 atoms, 32 k-points, bands at 2 k-points, spin-polarised): 60 s on 16 vCPUs (AMD EPYC)."]}}